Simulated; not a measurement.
{"formula": "Rb2Np2Se5", "space_group": "Cmce", "property": "relaxed structure and formation energy", "method": {"name": "r²SCAN+rVV10", "program": "dft", "known_error": "On compounds of Pa to Cm in our tests, with or without rVV10, it missed over 50 measured formation enthalpies by 0.07 to 0.08 eV per atom and 147 volumes by 2.2% on average."}, "notes": ["A learned potential took the relaxation's first steps, and DFT finished it. No distortion of lower symmetry was looked for, except any that an order of spins or orbitals brings, so the crystal may be unstable against one.", "The values with spin–orbit coupling rest on a further run, with no atom moved and the spins started along c. All the others leave it out. With Pa to Cm we haven't tested the coupling's effect on the formation energy against measurement, and it can differ much between functionals and between programs.", "The hull is built from a list of measured and predicted phases of these elements, in the same method. Most of those were relaxed by a learned potential and then loosely by DFT, which in a few left the potential's cell as it was.", "In our tests the cohesive energies of Th to Cm missed by up to 1 eV per atom.", "A label such as Se1 counts that element's sites, in the structure's order.", "The formation energy is relative to bcc Rb, α-Np and trigonal Se.", "Our list of phases has no other structure of this formula, so none was compared.", "A partly filled 5f shell has several states in r²SCAN, and a calculation can end in one that is up to 0.1 eV per atom above the lowest, with another gap and another ranking of the magnetic orders.", "The moments on neptunium are the spins alone, without the orbital moment, which opposes the spin and is usually as large or larger. The real moments on neptunium, and their order, may be quite different, or they may vanish.", "Neptunium has no stable isotope, so this crystal is radioactive.", "r²SCAN+rVV10 can give a metal moments that are too large, or that the real one lacks, and can choose the wrong order."], "caution": "Some of these results are doubtful; see the notes after them.", "structure": {"cell": {"a": 16.396, "b": 7.979, "c": 7.982}, "sites": [["Rb", "8d", 0.2066, 0, 0], ["Np", "8f", 0, 0.1595, 0.3405], ["Se", "4a", 0, 0, 0], ["Se", "16g", 0.1092, 0.1446, 0.6445]], "relaxed_in": "r²SCAN+rVV10", "before_relaxation": {"source": "a calculated one from the Open Quantum Materials Database", "space_group": "Cmce", "cell": {"a": 16.802, "b": 7.929, "c": 7.935}, "sites": [["Rb", "8d", 0.2059, 0, 0], ["Np", "8f", 0, 0.1608, 0.3392], ["Se", "4a", 0, 0, 0], ["Se", "16g", 0.1078, 0.1447, 0.6446]]}}, "values": {"formation_energy_eV_per_atom": -1.572, "energy_above_hull_meV_per_atom": 49, "cohesive_energy_eV_per_atom": 4.35, "band_gap_eV": 0.0, "states_at_fermi_level_per_eV_per_atom": 0.18, "unenhanced_sommerfeld_coefficient_mJ_per_K2_per_mol_of_atoms": 0.43, "density_g_per_cm3": 6.61, "volume_Å3_per_atom": 29.01, "magnetic_order": "ferromagnetic", "kind_of_order_is_decided_in_this_method": false, "net_moment_μB_per_formula_unit": 6.0, "formation_energy_with_spin_orbit_eV_per_atom": -1.563, "band_gap_with_spin_orbit_eV": 0.0, "states_at_fermi_level_with_spin_orbit_per_eV_per_atom": 0.2, "dimensions_of_bonding": 3, "is_polar": false, "nearest_neighbours_Å": {"Np–Se": 2.85, "Rb–Se": 3.39}, "neighbours": {"Rb": "7 Se at 3.39 to 3.46 Å", "Np": "8 Se (2 at 2.85, 2 at 3.00 and 4 at 3.02 Å) and 1 Np at 3.60 Å", "Se1": "4 Np at 3.00 Å and 2 Rb at 3.39 Å", "Se2": "3 Np (1 at 2.85 and 2 at 3.02 Å) and 3 Rb (1 at 3.43, 1 at 3.45 and 1 at 3.46 Å)"}, "lowest_mixture_of_other_formulas": [{"formula": "RbNpSe2", "space_group": "R-3m", "share_of_atoms": 0.444, "formation_energy_eV_per_atom": -1.794, "structure_is_from": "Alexandria"}, {"formula": "RbNp2Se6", "space_group": "Immm", "share_of_atoms": 0.333, "formation_energy_eV_per_atom": -1.401, "structure_is_by_analogy": true}, {"formula": "Rb2NpSe3", "space_group": "C2/m", "share_of_atoms": 0.222, "formation_energy_eV_per_atom": -1.604, "structure_is_from": "Alexandria"}], "energy_above_that_mixture_meV_per_atom": 49}, "notes_on_the_results": {"notes": ["The states at the Fermi level are averaged over about 0.1 eV. Its bands overlap so little that this average may be what gives it most of them, so they and the Sommerfeld coefficient are only rough.", "Another state ties with parallel spins, which are shown by convention.", "Through its 8 Se, Np shares faces with 5 Np, and corners with 2 Np. That count leaves out Rb.", "The relaxed crystal is itself among the listed phases, one from OQMD.", "The magnetic order is undecided, since the lowest states are too close to rank with confidence.", "It has no gap, as the valence and conduction bands overlap, by at least 0.17 eV. r²SCAN puts the filled 5f levels of neptunium too high and the empty ones too low, which can close a gap, and then makes its magnetic order unreliable.", "With spin–orbit coupling it has no gap, as the valence and conduction bands, of both spins together, overlap by at least 0.07 eV. Without it there is none, as they overlap by at least 0.17 eV. The two overlaps come from different k-points, so a change in them needn't all be the coupling's.", "Its bands, in r²SCAN+rVV10, touch or overlap only slightly, and that functional can close a real gap."]}, "run_times": {"relaxation_and_ground_state": ["The learned potential PET-OMat, first guess at the structure, which DFT may not use (18 atoms): 6 s on 4 vCPUs (AMD EPYC).", "r²SCAN+rVV10 single point (18 atoms, 3×3×3 k-mesh, spin-polarised): 3.7 min on 4 vCPUs (Intel Xeon).", "r²SCAN+rVV10 single point, 16 runs (spin-polarised): from 94 s (18 atoms, 96 k-points, light settings) to 6.5 min (36 atoms, 100 k-points) on 16 vCPUs (Intel Xeon), summing to 56 min.", "r²SCAN+rVV10 single point (72 atoms, 64 k-points, spin-polarised, light settings): 50 min on 32 vCPUs (Intel Xeon).", "r²SCAN+rVV10 relaxation (18 atoms, 90 k-points, spin-polarised, 6 steps): 8.5 min on 16 vCPUs (Intel Xeon).", "r²SCAN+rVV10 single point, with its SCF unconverged (72 atoms, 64 k-points, spin-polarised, light settings): 2.0 h on 32 vCPUs (Intel Xeon).", "r²SCAN+rVV10 single point, out of memory (72 atoms, 64 k-points, spin-polarised, light settings): 5 s on 32 vCPUs (Intel Xeon).", "r²SCAN+rVV10 single point with band energies, 4 runs (18 atoms, 200 k-points, spin-polarised): from 2.6 min (bands at 33 k-points) to 5.2 min (bands at 103 k-points) on 16 vCPUs (Intel Xeon), summing to 16 min.", "r²SCAN+rVV10 single point with density of states (18 atoms, 36 k-points, 288-point k-mesh for the density of states, spin-polarised): 4.0 min on 16 vCPUs (Intel Xeon).", "r²SCAN+rVV10+SOC single point with density of states (18 atoms, 36 k-points, 288-point k-mesh for the density of states): 30 min on 16 vCPUs (Intel Xeon).", "r²SCAN+rVV10+SOC single point with band energies (18 atoms, 36 k-points, bands at 15 k-points): 11 min on 16 vCPUs (Intel Xeon).", "Together these used 124 vCPU-hours."]}}